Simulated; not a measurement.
{"formula": "NaSmP2S6", "space_group": "P2_1/c", "property": "an insulator's quasiparticle gap, as photoemission measures it", "method": {"name": "G₀W₀, starting from the crystal as relaxed in r²SCAN", "program": "dft", "settings": {"start": "r²SCAN"}, "as_run": ["G₀W₀ from r²SCAN, by the DFT code, on the structure that r²SCAN relaxed in the DFT code, with the screening's full dependence on frequency and without spin–orbit coupling or phonons."], "by_quantity": ["band gap, least direct gap: G₀W₀ from r²SCAN"], "in_general": "One step of many-body perturbation theory corrects a starting functional's band edges for screened exchange and correlation. Excitons, phonons and spin–orbit coupling, which usually lower absorption edges, are left out. Started from r²SCAN it averaged 0.1 eV above 24 simple solids' measured gaps, and started from HSE06 0.3, scattering by 0.2. From r²SCAN, shallow filled d levels left gaps too narrow, by 1.4 eV in CuCl and 0.5 in ZnO, probably partly because our basis is incomplete. The DFT code calculates the quasiparticle levels. Our own scripts extrapolate them in plane waves and k-points, interpolate the corrections onto the crystal's denser bands, and for heavy atoms may estimate spin–orbit coupling from its effect in r²SCAN.", "caveats": ["Our PAW files hold the 4f electrons of Sm in the core, as those of a trivalent ion, so its 4f moments and levels are left out unless a method treats that shell by name."]}, "notes": ["G₀W₀ from r²SCAN, by the DFT code, on the structure that r²SCAN relaxed in the DFT code, with the screening's full dependence on frequency and without spin–orbit coupling or phonons.", "The 4f electrons of Sm are held in the core, so this is the gap between the other bands, and any 4f level inside it is missed. There is no harder PAW file with that core, so every run has the usual one for Sm."], "values": {"band_gap_by_G₀W₀_from_r²SCAN_in_eV": 4.47, "least_direct_gap_by_G₀W₀_from_r²SCAN_in_eV": 4.54, "excess_of_the_least_direct_gap_over_the_band_gap_by_G₀W₀_from_r²SCAN_in_eV": 0.07}, "structure": {"cell": {"a": 11.722, "b": 7.356, "c": 11.123, "beta": 111.6}, "sites": [["Na", "4e", 0.1425, 0.1114, 0.3764], ["Sm", "4e", 0.3473, 0.611, 0.5898], ["P", "4e", 0.1926, 0.6147, 0.2456], ["P", "4e", 0.3243, 0.1031, 0.7484], ["S", "4e", 0.0869, 0.5056, 0.3316], ["S", "4e", 0.1215, 0.6991, 0.0607], ["S", "4e", 0.2189, 0.2037, 0.131], ["S", "4e", 0.3049, 0.6863, 0.8523], ["S", "4e", 0.4065, 0.1866, 0.9348], ["S", "4e", 0.4492, 0.5207, 0.1868]], "relaxed_in": "r²SCAN", "starting_structure": "a measured one from the Crystallography Open Database"}, "notes_on_the_results": {"notes": ["Band gap by G₀W₀: 4.47 eV, indirect, from a point near k = (0.3, 0.3, −0.36) to Γ. The least direct gap is 4.54 eV, at Γ. Here k is in the reciprocal axes of the conventional cell.", "In r²SCAN, G₀W₀'s two edge states lie 3.17 eV apart. With bare exact exchange in place of r²SCAN's exchange and correlation they would lie 10.3 eV apart, so screening takes back 5.9 eV. The quasiparticles' weights Z are 0.77 at the top and 0.80 at the bottom.", "Convergence: 9 k-points, with the screening and the empty bands cut off at 100 eV, give an unconverged 4.38 eV. Extrapolating the mesh, from 4 and 9 points, changes that by −0.01 eV. Extrapolating the basis, by runs with harder PAW files and cutoffs of up to 260 eV on a coarser mesh, and by a remainder that is fitted to higher cutoffs in small cells, changes it by +0.09 eV. The numerical error is about ±0.05 eV, mostly from the basis."], "on_the_method": {"caveats": ["The numerical error is about ±0.05 eV, mostly from the basis."], "uncertainty_of_the_calculation": {"band gap": "0.05 eV"}}}, "run_times": {"this_calculation": ["G₀W₀@r²SCAN quasiparticle energies with their ground state, 3 runs (40 atoms): from 35 s (2 k-points, 2,157 bands, 100 eV screening cutoff) to 1.9 min (2 k-points, 2,311 bands, 105 eV screening cutoff) on 16 vCPUs (Intel Xeon), summing to 3.8 min.", "G₀W₀@r²SCAN quasiparticle energies with their ground state, 3 runs (40 atoms): from 1.8 min (9 k-points, 2,157 bands, 100 eV screening cutoff) to 24 min (2 k-points, 8,621 bands, 260 eV screening cutoff) on 60 vCPUs (Intel Xeon), summing to 38 min.", "r²SCAN single point with band energies (40 atoms, 12 k-points, bands at 3 k-points): 12 s on 16 vCPUs (Intel Xeon).", "Together these used 39 vCPU-hours."]}}